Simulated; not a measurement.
{"formula": "HgCdSe2", "space_group": "Cm", "property": "piezoelectric response", "method": {"name": "r²SCAN+rVV10, from the Berry phases and stresses of strained cells, the Born charges and the vibrations at Γ, at 0 K, with the response to a field in r²SCAN", "program": "dft", "known_error": "In our tests of r²SCAN on three crystals like wurtzite, d₃₃ was 2 to 20% from the measured one, and a soft crystal's coefficients, or those whose electrons' and atoms' parts largely cancel, can be much further off."}, "notes": ["The coefficients are the independent ones of one domain, in Voigt's notation, with x along a and y in the plane of a and b. e is for a held strain, and d for a free crystal. Both change sign in the inverted crystal.", "The values leave out spin–orbit coupling.", "The remaining notes are on the crystal's structure and ground state.", "The ground state's two gaps alone don't show whether spin–orbit coupling has inverted the bands."], "caution": "Some of these results are doubtful; see the notes after them.", "structure": {"cell": {"a": 16.008, "b": 4.331, "c": 7.487, "beta": 117.76}, "sites": [["Hg", "2a", 0, 0, 0], ["Hg", "2a", 0.249, 0, 0.5837], ["Cd", "2a", 0.4988, 0, 0.4993], ["Cd", "2a", 0.7498, 0, 0.0858], ["Se", "2a", 0.0607, 0, 0.3967], ["Se", "2a", 0.312, 0, 0.3114], ["Se", "2a", 0.563, 0, 0.8946], ["Se", "2a", 0.8118, 0, 0.8143]], "relaxed_in": "r²SCAN+rVV10", "starting_structure": "a calculated one from the Alexandria database"}, "values": {"largest_longitudinal_e_C_per_m2": null, "largest_longitudinal_d_pC_per_N": null, "largest_shear_d_pC_per_N": null, "size_of_hydrostatic_d_pC_per_N": null, "largest_longitudinal_g_mV_m_per_N": null, "largest_thickness_coupling_k2_percent": null, "largest_shear_thickness_coupling_k2_percent": null, "largest_clamped_film_e31f_C_per_m2": null, "largest_harvesting_figure_GPa": null, "e_C_per_m2": null, "d_pC_per_N": null}, "ground_state": {"method": "r²SCAN+rVV10", "program": "dft", "energy_above_hull_meV_per_atom": 19, "magnetic_order": "none"}, "notes_on_the_results": {"notes": ["The numbers that follow are only as calculated, and are too unsure to count as results. In r²SCAN+rVV10 the least direct gap is only 0.17 eV, under our limit of 0.3 eV, below which the response to a field may not be converged.", "Piezoelectric stress coefficients, with x along a and y in the plane of a and b: e₁₁ = −0.14, e₁₂ = 0.25, e₁₃ = 0.05, e₁₅ = −0.25, e₂₄ = 0.07, e₂₆ = 0.18, e₃₁ = −0.23, e₃₂ = 0.16, e₃₃ = 0.18 and e₃₅ = −0.03 C/m².", "Elastic constants, with the atoms free and no field: C₁₁ = 75.1, C₁₂ = 42.0, C₁₃ = 45.3, C₂₂ = 71.6, C₂₃ = 46.0, C₃₃ = 68.8, C₄₄ = 11.6, C₅₅ = 16.2, C₆₆ = 11.0, C₁₅ = 6.2, C₂₅ = −3.0, C₃₅ = −0.9 and C₄₆ = −0.3 GPa.", "The longitudinal e is largest in size along (x, y, z) = (0.89, 0.00, 0.46), at −0.35 C/m². Of that, +0.92 comes from the electrons with the atoms held, and −1.27 from the atoms' shifts, to which the vibration at 139 cm⁻¹ (73% Se and 18% Hg, by kinetic energy) gives −0.89.", "A plate's most nearly longitudinal thickness vibration has a coupling k² of up to 1.0%, with the plate's normal along (x, y, z) = (0.90, 0.00, 0.44). Along it, the static permittivity with the cell held is 16.8, and the stiffness against stretching is 83 GPa. A shear thickness vibration's k² is up to 3.2%, with the normal along (x, y, z) = (0.77, 0.51, 0.39). Its motion is along (x, y, z) = (−0.36, 0.91, −0.22), with an e of 0.28 C/m² in size and a stiffness at zero field of 16.2 GPa. The static permittivity along that normal is 16.7.", "In a film that its substrate holds in the plane, the transverse coefficient e₃₁,f, which is the charge on its faces for a stretch in the plane, is up to 0.46 C/m² in size, with the film's normal along (x, y, z) = (0.88, 0.00, 0.47). With that normal, e₃₁,f is +0.46 C/m² for a stretch along (x, y, z) = (0.00, 1.00, 0.00), against +0.41 for one across that. Of the +0.46, −0.88 comes from the electrons with the atoms held, and +1.34 from the atoms' shifts, to which the vibration at 139 cm⁻¹ (73% Se and 18% Hg, by kinetic energy) gives +0.95. The harvesting figure e₃₁,f²/ε is up to 1.4 GPa, with the normal along (x, y, z) = (0.89, 0.00, 0.46), where the film's relative permittivity is 17.0.", "In size, the largest longitudinal d is 9.4 pC/N, along (x, y, z) = (0.89, 0.00, 0.45). The largest voltage coefficient g of a plate with electrodes on its faces, which is d over the free crystal's permittivity, both along its normal, is 61.1 mV m/N, along (x, y, z) = (0.90, 0.00, 0.43). The largest shear coefficient of any cut is 17.9 pC/N in size, with the field along b, and the shear in a plane that contains the field. The hydrostatic coefficient, which is the polarisation that an equal pressure on all sides gives, is 1.4 pC/N in size.", "The electrons' and the atoms' parts largely cancel, so e and the figures that follow from it are rough.", "A run warned that its k-mesh is coarse for the Berry phase, since the states at two neighbouring points overlap by only 0.63. So e and the figures that follow from it may be off, by an amount that we haven't tested.", "The remaining notes are on the crystal's structure and ground state.", "In r²SCAN+rVV10, a gap as narrow as this crystal's is often half the real one, or less."]}, "run_times": {"this_property": ["r²SCAN+rVV10 finite-difference Γ-point phonons with their ground state (8 atoms, 200 k-points): 4.2 min on 16 vCPUs (AMD EPYC).", "r²SCAN DFPT permittivity and Born charges with their ground state (8 atoms, 200 k-points, 1,080-point k-mesh for the density and further k-points of its own for the field's response): 1.9 min on 16 vCPUs (AMD EPYC).", "r²SCAN+rVV10 single point with Berry-phase polarisation, 9 runs (8 atoms, 726 k-points): 30 to 58 s each on 16 vCPUs (AMD EPYC), summing to 6.2 min.", "Together these used 3.3 vCPU-hours."]}}